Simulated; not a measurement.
{"formula": "MgZn3Te4", "space_group": "I-42m", "property": "band gap under pressure", "method": {"name": "r²SCAN+rVV10, from cells of slightly less and more volume with the shape and atoms relaxed, at 0 K", "program": "dft", "known_error": "In our tests of r²SCAN on nine mostly stiff crystals without moments, the gap's dE/d ln V was on average 1.0 eV from the measured one and its dE/dP 7 meV per GPa, though a soft crystal's error per GPa can be many times that."}, "notes": ["The slopes leave out spin–orbit coupling, which can change them.", "The remaining notes are on the crystal's structure and ground state.", "The gap in r²SCAN+rVV10 is typically 20 to 30% too narrow, by our tests.", "With spin–orbit coupling a gap in r²SCAN+rVV10 is usually too narrow, so it needn't be nearer the real one than the gap without."], "values": {"gap_slope_with_pressure_meV_per_GPa": 87.0, "gap_slope_with_log_volume_eV": -4.2, "least_direct_gap_slope_with_log_volume_eV": -4.2, "hydrostatic_bulk_modulus_GPa": 48.3}, "structure": {"cell": {"a": 6.179, "c": 12.32}, "sites": [["Mg", "2a", 0, 0, 0], ["Zn", "2b", 0, 0, 0.5], ["Zn", "4d", 0, 0.5, 0.25], ["Te", "8i", 0.2409, 0.2409, 0.3713]], "relaxed_in": "r²SCAN+rVV10", "starting_structure": "a calculated one from the Alexandria database"}, "ground_state": {"method": "r²SCAN+rVV10", "program": "dft", "energy_above_hull_meV_per_atom": 14, "band_gap_eV": 2.01, "band_gap_with_spin_orbit_eV": 1.74, "magnetic_order": "none"}, "notes_on_the_results": {"notes": ["With 2% less and more volume (steps of 0.02 in ln V), and the shape and atoms relaxed, the pressure changes by +1.01 and −0.92 GPa, which is a bulk modulus of 48.3 GPa. Each 1% of volume changes a by 0.34% and c by 0.33%.", "The r²SCAN+rVV10 gap changes by +83 meV when squeezed and by −85 meV when stretched, so dE/d ln V is −4.20 eV and dE/dP is 87.0 meV per GPa.", "The gap stays direct, so the least direct gap has nearly the same slope."]}, "run_times": {"this_property": ["r²SCAN+rVV10 relaxation in a fixed cell, 5 runs (8 atoms, 200 k-points): from 14 s (1 step) to 31 s (3 steps) on 16 vCPUs (AMD EPYC), summing to 1.9 min.", "r²SCAN+rVV10 single point with band energies, 3 runs (8 atoms, 36 k-points, bands at 31 k-points): 30 to 31 s each on 4 vCPUs (AMD EPYC), summing to 91 s.", "Together these used 36 vCPU-minutes."]}}